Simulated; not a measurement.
{"formula": "La4YSc", "space_group": "Cmmm", "property": "magnetic moments under pressure", "method": {"name": "r²SCAN, from cells of slightly less and more volume with the shape and atoms relaxed, at 0 K", "program": "dft", "known_error": "In our tests of r²SCAN on three strongly magnetic metals, the net moment's fall with pressure was within 12% of the measured one in two of them, but three times too small in YFe₂, and in 29 crystals whose d ln m/d ln V was 1 or more, another meta-GGA found no magnetic order in half, and typically differed by a factor of two in the rest."}, "notes": ["The remaining notes are on the crystal's structure and ground state.", "r²SCAN can give a metal moments that are too large, or that the real one lacks, and can choose the wrong order."], "values": {"log_moment_slope_with_log_volume": 1.44, "hydrostatic_bulk_modulus_GPa": 28.3}, "structure": {"cell": {"a": 5.193, "b": 15.619, "c": 5.195}, "sites": [["La", "4i", 0, 0.3349, 0], ["La", "4j", 0, 0.1651, 0.5], ["Y", "2a", 0, 0, 0], ["Sc", "2c", 0.5, 0, 0.5]], "relaxed_in": "r²SCAN", "starting_structure": "a calculated one from the Alexandria database"}, "ground_state": {"method": "r²SCAN", "program": "dft", "energy_above_hull_meV_per_atom": 43, "magnetic_order": "ferromagnetic"}, "notes_on_the_results": {"notes": ["With 2% less and more volume (steps of 0.02 in ln V), and the shape and atoms relaxed, in the same magnetic order, the pressure changes by +0.58 and −0.55 GPa, which is a bulk modulus of 28.3 GPa. Each 1% of volume changes a by 0.38%, b by 0.24% and c by 0.38%.", "The integral of the spin density's size, which is 0.76 μB per atom, changes by −2.94% when squeezed and by +2.82% when stretched, so d ln m/d ln V is 1.44. The net moment changes by +0.036 and −0.044 μB per formula unit."]}, "run_times": {"this_property": ["r²SCAN relaxation in a fixed cell, 6 runs (6 atoms, 400 k-points, spin-polarised): from 19 s (1 step) to 49 s (3 steps) on 16 vCPUs, summing to 3.2 min."]}}